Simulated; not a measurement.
{"property": "adsorption energy", "adsorbate": "EtSH", "adsorbate_name": "ethanethiol", "adsorbate_formula": "C2H6S", "surface": "bare RuAl(110)", "series": ["Adsorption of H2S and the thiols, RSH, on bare RuAl(110), changing the group R", "Adsorption of ethyl compounds, EtX, on bare RuAl(110), changing the head group X", "Adsorption of EtSH on bare silicides and aluminides, changing the compound"], "definition": "The energy of the slab with one adsorbate, less those of the relaxed clean slab and the free adsorbate, so that a negative one means binding. It has no zero-point, thermal or spin–orbit term.", "method": "Plane-wave PAW DFT, with a dipole correction and Gaussian smearing of 0.2 eV, extrapolated to none. r²SCAN+rVV10 relaxed the slabs at a cutoff of 570 eV with a shifted 2×2 mesh, and their energies are single points with a Γ-centred 3×3 mesh. rev-vdW-DF2 and vdW-DF2 each relaxed the lowest structure and its references again, with no search of its own (so a looser form may be lower in it) and with the slab scaled to its own lattice, at 510 eV (570 for vdW-DF2). The free adsorbate is in a box, at Γ with 0.01 eV of smearing, relaxed from a conformer that the learned potential OrbMol chose. The DFT code's cutoffs are the middle of a smooth edge, and its single points have its search for lower electronic states. The slab's runs have no spin, though r²SCAN+rVV10 would lower the clean one's free energy at this smearing by 0.04 eV by making it magnetic, which is probably an artefact.", "slab": "The slab was cut from the bulk crystal, with 4 atomic layers. The lowest 2 are held at the bulk's places. Its cell has 32 Ru and 32 Al, and one adsorbate on one side, which is 1.00 per nm².", "search": "The learned potential PET-MAD with D3 and another learned potential proposed poses from 240 starts and 48 further moves. DFT took a few steps in 12 trials, and went on to relax 3. The search was for the whole molecule, and didn't look for its reactions, whose products may lie much lower. Starts were put in contact, so a barrier may lie between the gas and a structure here.", "known_errors": "Against 16 measured energies of NH₃ and small organic molecules on Cu, Ag, Au and Pt, r²SCAN+rVV10 failed our check. It missed them by 0.22 eV on average (31% of their mean), always binding too strongly, and changes between like cases by 0.22 eV (42%). The other methods' errors in the energies were 11% in rev-vdW-DF2, 34% in vdW-DF2 and 55% in RPBE (4 cases). Against the RPA on its own structures, on Cu, Ru, Mo and TiN, r²SCAN+rVV10 bound molecules more strongly by 0.42 eV on average (44%, in 38 cases), and atoms and radicals by 0.45 eV (12%, in 17). rev-vdW-DF2 did so by 21% and 13%. In 70 random cases, two searches that were at least as thorough as this one differed by over 0.05 eV in five (by up to 1.2 eV, or about 50%), and in a sixth only one of them found a minimum with the molecule whole. So a lower structure is missed in a few per cent or more. In 25 cases, 1.3 to 2 times the area moved the energy by 0.02 eV on average (1%), and 0.19 at most. On ten metallic faces two more held layers moved CO's and O's energies by 0.06 eV on average (2%), and by 0.13 at most.", "adsorption_energy_eV": {"r²SCAN+rVV10": -1.85, "rev-vdW-DF2": -1.64, "vdW-DF2": -0.8}, "agreement": "The 3 functionals agree on the sign. They span 1.05 eV, or 57% of r²SCAN+rVV10's value.", "lower_product_from_another_start": {"about": "So in r²SCAN+rVV10 the whole adsorbate is at best metastable. The barrier to this wasn't calculated and may be high, and other products may lie lower.", "binding": "It is split into C2H5S (bonded to the surface's Ru) and H (bonded to the surface's Ru). Within the adsorbate 1 S–H bond opened.", "energy_from_the_same_zero_eV": {"r²SCAN+rVV10": -3.15, "rev-vdW-DF2": -2.86, "vdW-DF2": -1.9}}, "log10_of_the_desorption_rate_per_s": {"about": "Only an estimate, which takes the binding energy for the barrier. Its prefactor of 1e16 per second is assumed, and could be off by two or three powers of ten. Each 0.1 eV of error in the energy is about another, and r²SCAN+rVV10 mostly binds too strongly, so the true rate is probably higher, and may lie outside the range. A reaction may come first.", "150 °C": {"r²SCAN+rVV10": -6, "range_over_the_functionals": [-6, 6]}, "300 °C": {"r²SCAN+rVV10": 0, "range_over_the_functionals": [0, 9]}}, "in_r²SCAN+rVV10": {"geometry": {"about": "A bond here is a distance within 0.4 Å of the sum of two covalent radii, or 0.3 Å with H.", "binding": "Its S is bonded to 2 Ru of the surface.", "bonds_to_the_surface": {"adsorbate S (which had bonds to 1 C and 1 H) to surface Ru": {"ang": [2.29, 2.29], "bond_index_ICOBI": [0.43, 0.42]}}, "height_of_its_lowest_S_over_the_outermost_Al_and_Ru_ang": 1.9, "its_most_changed_bonds_free_and_adsorbed_ang": {"S–C": [[1.822, 1.842]], "S–H": [[1.343, 1.362]]}, "angles_free_and_adsorbed_deg": {"at its bonded S": [[96.6], [93.8]]}, "largest_move_in_the_slab_but_for_H_ang": {"Ru": 0.15}, "shortest_distance_to_its_periodic_images_ang": 7.1}, "parts_of_the_energy_eV": {"straining_the_slab": 0.21, "straining_the_adsorbate": 0.03, "joining_the_two_in_those_shapes": -2.09}, "rVV10's_term_within_the_whole_eV": -0.35, "bader_charges_e": {"net_on_the_adsorbate's_atoms": -0.06, "at_its_closest_bonds_before_and_after": {"adsorbate S (which had bonds to 1 C and 1 H)": [0.0, -0.12], "surface Ru": [-1.84, -1.57]}}, "dipole_of_the_free_adsorbate_debye": 1.72, "work_function_clean_and_covered_eV": [4.82, 3.84], "d_band_centre_of_the_clean_site_from_the_fermi_level_eV": {"Ru": -0.92}, "other_relaxed_structures": [{"binding": "Its S is bonded to 2 Ru of the surface.", "closest_bonds": ["adsorbate S (which had bonds to 1 C and 1 H) to surface Ru, 2.30 Å", "adsorbate S (which had bonds to 1 C and 1 H) to surface Ru, 2.30 Å"], "energy_from_the_same_zero_eV": -1.77}], "structure": {"about": "In Å, from the slab's nearest atom, with z along the outward normal.", "cell_ang": [[11.907, 0.0, 0.0], [-5.954, 8.42, 0.0], [0.0, 0.0, 27.0]], "adsorbate": ["C 0.08 -1.17 3.86", "C 1.39 -1.23 3.12", "S 1.47 0.01 1.77", "H 0.06 -1.93 4.64", "H -0.07 -0.19 4.33", "H -0.76 -1.34 3.18", "H 2.26 -1.04 3.75", "H 1.54 -2.19 2.61", "H 1.45 1.07 2.62"], "nearest_atoms_of_the_slab": ["Ru 0.00 0.00 0.00", "Ru 2.93 0.00 0.00", "Al 1.47 -2.16 -0.23", "Al 1.47 2.17 -0.22", "Al -1.49 -2.11 -0.13", "Ru 2.96 -4.23 -0.15", "Ru -0.02 -4.23 -0.14", "Al 1.47 0.00 -2.18", "Al 4.42 -2.10 -0.12", "Al -1.48 2.11 -0.12"]}}, "as_the_other_functionals_relaxed_it": {"rev-vdW-DF2": {"lattice_longer_by_percent": 0.5, "bond_from_its_S_to_Ru_ang": 2.32}, "vdW-DF2": {"lattice_longer_by_percent": 2.7, "bond_from_its_S_to_Ru_ang": 2.45}}, "orbital_levels_from_the_vacuum_eV": {"about": "An empty level within 1.2 eV of the vacuum is left out.", "r²SCAN+rVV10": {"free_adsorbate": {"highest_filled": -5.78}}}, "runs_below": "They are those on the slab with its adsorbate, and any that ran out of memory. The references' had like inputs, and are left out with their warnings. The first steps were stopped after six on purpose, which the DFT code can call a failure.", "run_times": ["relaxations with a learned potential, and not DFT (73 atoms): 30 s on one shared H100.", "search for poses with the learned potential PET-MAD-S 1.6.0 and D3 (73 atoms): 591 s on 16 vCPUs (AMD EPYC).", "r²SCAN+rVV10 first steps from several poses in the DFT code, 4 runs (73 atoms): 479 to 1,112 s each on 8 vCPUs (AMD EPYC, Intel Xeon).", "r²SCAN+rVV10 relaxation, 2 runs (73 atoms): 92 to 268 s each on 8 vCPUs (Intel Xeon).", "r²SCAN+rVV10 single point, 3 runs (73 atoms): 333 to 765 s each on 8 vCPUs (AMD EPYC, Intel Xeon).", "rev-vdW-DF2 relaxation, 2 runs (73 atoms): 75 to 84 s each on 8 vCPUs (AMD EPYC).", "rev-vdW-DF2 single point, 2 runs (73 atoms): 81 to 252 s each on 8 vCPUs (AMD EPYC, Intel Xeon).", "vdW-DF2 relaxation, 2 runs (73 atoms): 400 to 656 s each on 8 vCPUs (AMD EPYC, Intel Xeon).", "vdW-DF2 single point, 2 runs (73 atoms): 135 to 370 s each on 8 vCPUs (Intel Xeon)."]}